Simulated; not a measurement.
{"formula": "Rb2Cu2AuBr6", "space_group": "C2/m", "property": "plasma frequency and Fermi velocity", "method": {"name": "r²SCAN+rVV10", "program": "The DFT code and BoltzTraP2 26.3.1", "known_error": "In our tests on 28 metals, its plasma frequencies missed the measured ones by 13% in the median and were mostly too high, most of all in the magnets Fe and FeSn, at 1.7 and 2.6 times the measured."}, "notes": ["BoltzTraP2 interpolated the bands from 506 irreducible k-points. The sums over the Fermi surface are at 300 K, without spin–orbit coupling. The plasma frequency is Drude's, unscreened. All electrons are taken to have one mean free path λ, which isn't calculated. Correlations that make electrons heavier are left out.", "The remaining notes are on the crystal's structure and ground state.", "r²SCAN binds monovalent Cu in halides too weakly against divalent Cu and the metal, by 0.3 to 0.5 eV for each Cu atom in our tests against measurement. So it makes the real CuCl, CuBr and CuI unstable, and halides with less Cu too stable."], "caution": "Some of these results are doubtful; see the notes after them.", "structure": {"cell": {"a": 13.986, "b": 7.246, "c": 7.053, "beta": 112.58}, "sites": [["Rb", "4i", 0.2232, 0, 0.7006], ["Cu", "4i", 0.4428, 0, 0.3048], ["Au", "2a", 0, 0, 0], ["Br", "4i", 0.2649, 0, 0.2103], ["Br", "8j", 0.0473, 0.2499, 0.2853]], "relaxed_in": "r²SCAN+rVV10", "starting_structure": "a calculated one from the Alexandria database"}, "values": {"plasma_frequency_eV": 1.54, "rms_fermi_velocity_1e5_m_per_s": 3.52, "resistivity_times_mean_free_path_1e-16_ohm_m2": 77.3, "lowest_plasma_frequency_eV": 0.11, "highest_plasma_frequency_eV": 2.34, "resistivity_times_mean_free_path_along_best_axis_1e-16_ohm_m2": 34.2, "resistivity_times_mean_free_path_along_worst_axis_1e-16_ohm_m2": null}, "ground_state": {"method": "r²SCAN+rVV10", "program": "dft", "energy_above_hull_meV_per_atom": 86, "magnetic_order": "none"}, "notes_on_the_results": {"notes": ["The plasma frequency is 2.34 eV along b, 1.28 along c and 0.11 normal to the bc plane, with a root mean square of 1.54. On their own k-mesh, these sums have 0.22 states per eV and atom at the Fermi level.", "The resistivity times λ is 34.2 × 10⁻¹⁶ Ω m² along b, 106 along c and 9100 normal to the bc plane, with a harmonic mean of 77.3. A product of over 999 isn't given as a value, since it is only rough, and the k-mesh's noise can make it far too low.", "A plasma frequency under 0.2 eV may be mostly the k-mesh's noise.", "The remaining notes are on the crystal's structure and ground state.", "The ground state's Fermi level lies about 0.5 eV below a gap of about 0.5 eV, with 1 hole between them for every 11 atoms."]}, "run_times": {"this_property": ["r²SCAN+rVV10 single point with band energies, 5 runs (11 atoms, 135 k-points): from 16 s (bands at 65 k-points) to 51 s (bands at 506 k-points) on 16 vCPUs, summing to 2.6 min.", "BoltzTraP2, band interpolation and Boltzmann transport, 3 runs (11 atoms, 2 bands): from 3 s (65 irreducible k-points) to 3 s (506 irreducible k-points) on 4 vCPUs (AMD EPYC), summing to 9 s.", "Together these used 43 vCPU-minutes."]}}